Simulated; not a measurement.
{"formula": "NbBe2", "space_group": "Fd-3m", "property": "orbital make-up of the electronic states", "method": {"name": "r²SCAN, with Löwdin's projections of the states", "program": "our DFT code", "known_error": "In our tests on 61 crystals, our DFT code and VASP agreed within 0.05 eV on a centre and 1 point on a share nine times in ten, but another choice of orbitals often changes a share by 10 to 60% of itself, and typically moves a centre by 0.1 eV, or by 0.3 for an early metal's d and 0.7 for a metal's p."}, "notes": ["Our DFT code projects the states on free atoms' orbitals, made orthogonal by Löwdin's method, and our own script averages over energy, so counts and shares are approximate.", "A shell's centre is the mean energy of the middle 80% of its filled states, over all its element's atoms, and its marks are the means around their 10% and 90% points. Its count includes its share of the bonds, so a formally empty shell has one too.", "Energies are from the Fermi level, and states are counted down to −17 eV. A shell may have gaps between its marks, so its centre is a mean and needn't be a level. Weight in a distant band can pull a mark far out, and the centre too.", "Densities of states are of both spins, and are converged to about 5%, except beside narrow peaks and in dips. Those at the Fermi level are averaged over about 0.1 eV, so beside a steep edge they take in its tail."], "caution": "Some of these results are doubtful; see the notes after them.", "structure": {"origin_choice": 2, "cell": {"a": 6.531}, "sites": [["Nb", "8a", 0.125, 0.125, 0.125], ["Be", "16d", 0.5, 0.5, 0.5]], "relaxed_in": "r²SCAN", "starting_structure": "a calculated one from the Materials Project"}, "values": {"filled_shells": {"Nb 4d": {"electrons_per_atom": 4.1, "centre_eV": -1.63, "lower_mark_eV": -4.3, "upper_mark_eV": -0.3}}, "states_at_the_fermi_level_per_eV_per_atom": 0.46, "mean_states_per_eV_per_atom_in_ranges_from_the_fermi_level": {"−1.5 to 0 eV": 0.72, "−0.3 to 0 eV": 0.85, "0 to 0.3 eV": 0.48, "0 to 1.5 eV": 0.31}, "shares_at_the_fermi_level_percent": {"Nb 4d": 57, "the rest": 43}, "states_at_the_fermi_level_per_eV_per_atom_of_its_element": {"Nb 4d": 0.79}}, "ground_state": {"method": "r²SCAN", "program": "our DFT code", "energy_above_hull_meV_per_atom": 20, "magnetic_order": "none"}, "notes_on_the_results": {"notes": ["Within 1.5 eV of the Fermi level the density of states, per eV and atom and averaged over about 0.1 eV, is highest (1.03) at −0.60 eV. It stays above half of that from −0.88 to −0.03 eV. Within 1.5 eV of the Fermi level it is lowest (0.056) at +0.90 eV.", "The rest of the states lies in shells that aren't named, such as most elements' outer s, or in no orbital, as between the atoms. At the Fermi level it is so large that the named shells are a poor description. Most metals' empty p shells aren't projected on, so their neighbours' counts and shares take in part of that weight."]}, "run_times": {"this_property": ["Our DFT code, r²SCAN single point with density of states (6 atoms, 10×10×10 k-mesh, 17×17×17 k-mesh for the density of states): 8 s on 4 vCPUs (AMD EPYC)."]}}